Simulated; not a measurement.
{"formula": "FrTlCl2", "space_group": "R-3m", "property": "electric field gradients and quadrupole couplings", "method": {"name": "r²SCAN+rVV10", "program": "dft", "known_error": "In our tests on 74 crystals, 83 quadrupole couplings of various elements lay typically 10% from the measured ones, and within 25% four times in five, though small ones can be far off."}, "notes": ["The gradients are for atoms at rest. Vzz is the tensor's principal value of largest size. A coupling is the size of eQVzz/h, for the isotope's tabulated quadrupole moment Q (Stone, IAEA, INDC(NDS)-0833, 2021).", "Spin–orbit coupling is left out, which can move the gradients at and beside Tl. In our tests it moved some heavy elements' by next to nothing, and Bi's in Bi₂Se₃ by over half.", "We haven't compared a gradient at Fr and Tl with measurement, so the known error doesn't cover it.", "The remaining notes are on the crystal's structure and ground state.", "Nearly all the compounds of Fr from which the hull is built are copies of like elements' compounds, so a missing competing phase is likelier than usual.", "Without spin–orbit coupling, the gap in r²SCAN+rVV10 of a halide of Tl or Pb is typically about 10% too narrow.", "With spin–orbit coupling a gap in r²SCAN+rVV10 is usually too narrow, so it needn't be nearer the real one than the gap without."], "structure": {"cell": {"a": 4.744, "c": 23.143}, "sites": [["Fr", "3a", 0, 0, 0], ["Tl", "3b", 0, 0, 0.5], ["Cl", "6c", 0, 0, 0.2401]], "relaxed_in": "r²SCAN+rVV10", "starting_structure": "a guess, made by putting other elements into another crystal's structure, with its cell estimated from like compounds, by learned potentials and a fit to DFT's volumes"}, "values": {"sites": {"Fr": {"Vzz_1e21_V_per_m2": -12.1, "asymmetry": 0.0}, "Tl": {"Vzz_1e21_V_per_m2": 3.66, "asymmetry": 0.0}, "Cl": {"Vzz_1e21_V_per_m2": -0.24, "asymmetry": 0.0, "Vzz_axis": "along c", "isotope": "35Cl", "quadrupole_coupling_size_MHz": 0.465, "highest_NQR_line_MHz": 0.233}}}, "ground_state": {"method": "r²SCAN+rVV10", "program": "dft", "energy_above_hull_meV_per_atom": 54, "magnetic_order": "none"}, "notes_on_the_results": {"notes": ["By Löwdin's projections, Cl's p orbital along the axis of Vzz holds 1.89 electrons, and the two across it 1.87 each on average. These counts move charge from anions to cations, so they compare only between sites with like neighbours, and to about 0.03 electron. In our tests an imbalance of under 0.2 electron followed the gradient poorly."]}, "run_times": {"this_property": ["r²SCAN+rVV10 single point with electric field gradients (4 atoms, 256 k-points): 14 s on 4 vCPUs (Intel Xeon).", "r²SCAN+rVV10 single point (4 atoms, 256 k-points): 31 s on 4 vCPUs (Intel Xeon).", "Together these used 3.0 vCPU-minutes."]}}